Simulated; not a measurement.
{"formula": "Rb6OI2Cl2", "space_group": "C2/m", "property": "orbital make-up of the electronic states", "method": {"name": "r²SCAN+rVV10, with Löwdin's projections of the states", "program": "our DFT code", "known_error": "In our tests on 61 crystals, our DFT code and VASP agreed within 0.05 eV on a centre and 1 point on a share nine times in ten, but another choice of orbitals often changes a share by 10 to 60% of itself, and typically moves a centre by 0.1 eV, or by 0.3 for an early metal's d and 0.7 for a metal's p."}, "notes": ["Our DFT code projects the states on free atoms' orbitals, made orthogonal by Löwdin's method, and our own script averages over energy, so counts and shares are approximate.", "A shell's centre is the mean energy of the middle 80% of its filled states, over all its element's atoms, and its marks are the means around their 10% and 90% points. Its count includes its share of the bonds, so a formally empty shell has one too.", "What a shell has below the lowest energy that is counted, as in the 2s bands of N, O and F, is left out, so its count can be short.", "Energies are from the valence-band top, and states are counted down to −12 eV, or −17 for Rb 4p. A shell may have gaps between its marks, so its centre is a mean and needn't be a level. Weight in a distant band can pull a mark far out, and the centre too.", "The shares of the highest filled and the lowest empty state are means over any states that are degenerate with them. Those within 0.3 eV can differ, since a flatter band nearby can outweigh that state.", "These states are calculated without spin–orbit coupling, which would split I 5p and Rb 4p.", "The remaining notes are on the crystal's structure and ground state.", "The gap in r²SCAN+rVV10 is typically 20 to 30% too narrow, by our tests."], "caution": "Some of these results are doubtful; see the notes after them.", "values": {"filled_shells": {"Rb 4p": {"electrons_per_atom": 6.0, "centre_eV": -11.18, "lower_mark_eV": -11.5, "upper_mark_eV": -10.9}, "O 2p": {"electrons_per_atom": 5.4, "centre_eV": -0.05, "lower_mark_eV": -0.1, "upper_mark_eV": 0.0}, "I 5p": {"electrons_per_atom": 5.7, "centre_eV": -2.45, "lower_mark_eV": -2.8, "upper_mark_eV": -2.0}, "Cl 3p": {"electrons_per_atom": 5.8, "centre_eV": -3.52, "lower_mark_eV": -3.7, "upper_mark_eV": -3.4}}, "shares_within_0.3_eV_of_the_valence_band_top_percent": {"O 2p": 89, "I 5p": 1, "the rest": 10}, "shares_within_0.3_eV_of_the_conduction_band_bottom_percent": {"I 5p": 1, "O 2p": 1, "Cl 3p": 1, "the rest": 97}, "shares_of_the_highest_filled_state_percent": {"O 2p": 90, "I 5p": 1, "the rest": 9}, "shares_of_the_lowest_empty_state_percent": {"the rest": 100}}, "structure": {"cell": {"a": 8.215, "b": 13.459, "c": 8.611, "beta": 108.61}, "sites": [["Rb", "4i", 0.2078, 0, 0.8066], ["Rb", "8j", 0.2082, 0.1484, 0.1909], ["O", "2a", 0, 0, 0], ["I", "4h", 0, 0.1836, 0.5], ["Cl", "4g", 0, 0.3398, 0]], "relaxed_in": "r²SCAN+rVV10", "starting_structure": "a calculated one from the Alexandria database"}, "ground_state": {"method": "r²SCAN+rVV10", "program": "our DFT code", "energy_above_hull_meV_per_atom": 56, "magnetic_order": "none"}, "notes_on_the_results": {"notes": ["The highest energy at which Rb 4p holds most of the states is −10.80 eV, and the next band begins 7.05 eV above that.", "The rest of the states lies in shells that aren't named, such as most elements' outer s, or in no orbital, as between the atoms. At the conduction-band bottom it is so large that the named shells are a poor description. Most metals' empty p shells aren't projected on, so their neighbours' counts and shares take in part of that weight."]}, "run_times": {"this_property": ["Our DFT code, r²SCAN+rVV10 single point with density of states (11 atoms, 48 k-points, 567-point k-mesh for the density of states): 65 s on 16 vCPUs (Intel Xeon)."]}}